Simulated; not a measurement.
{"formula": "BaAgSb", "space_group": "P6_3/mmc", "property": "point defect", "of": {"defect": "Ag vacancy"}, "method": {"name": "r²SCAN+rVV10 supercell at one k-point, searched from several starting structures in PBEsol, corrected for its size, and set against HSE06's band edges", "program": "VASP 6.6.1, with our DFT code for the band edges and the permittivity, and pydefect 0.10.1 for the correction", "known_error": "This sort of defect wasn't checked systematically, but donors' levels deeper than 0.1 eV were 0.4 eV from measured ones on average, and anion vacancies' 0.6 eV; formation energies were 0.5 eV off for Schottky and Frenkel pairs, nearly all in halides, and a like calculation of neutral oxygen vacancies was 0.8 eV off."}, "notes": ["Charges from +1 to −1 were calculated, in a supercell of 48 atoms whose images lie 9.7 Å apart. There, at one mean-value k-point, away from Γ, VASP relaxed six defect structures with PBEsol, and then, with r²SCAN+rVV10, the best at each charge that the defect held. A relaxation stops, often at its first step in the second functional, once it is predicted to gain under 4 meV more in the first or 8 meV in the second, and that gain is counted. One that runs out of steps may have up to 50 meV left. The size correction (after Kumagai and Oba) uses a static permittivity of 19 to 20 by axis.", "The remaining notes are on the crystal's structure and ground state.", "With spin–orbit coupling a gap in r²SCAN+rVV10 is usually too narrow, so it needn't be nearer the real one than the gap without."], "caution": "Some of these results are doubtful; see the notes after them.", "values": {"host_band_gap_eV": 0.51, "stable_charges": [0, -1], "transition_levels": [{"charges": "0/-1", "above_valence_band_eV": 0.01, "below_conduction_band_eV": 0.5, "kind": "shallow acceptor"}], "formation_energy_with_fermi_level_at_valence_band_top_eV": {"0": 0.06, "-1": 0.07}, "formation_energy_with_fermi_level_in_mid_gap_eV": -0.18, "growth_for_these_energies": {"favours_the_defect": "most", "chemical_potentials_from_elements_at_0_K_eV": {"Ag": -0.33}, "in_equilibrium_with": ["solid Ba₅Sb₄ from the Materials Project", "solid Ba₃Sb₄ (structure by analogy)"]}, "opposite_growth": {"chemical_potentials_from_elements_at_0_K_eV": {"Ag": 0.0}, "in_equilibrium_with": ["elemental Ag"], "adds_to_formation_energy_eV": 0.33}}, "structure": {"cell": {"a": 4.843, "c": 9.202}, "sites": [["Ba", "2a", 0, 0, 0], ["Ag", "2c", "1/3", "2/3", 0.25], ["Sb", "2d", "1/3", "2/3", 0.75]], "relaxed_in": "r²SCAN+rVV10", "starting_structure": "a calculated one from the Materials Project"}, "ground_state": {"method": "r²SCAN+rVV10", "program": "our DFT code", "energy_above_hull_meV_per_atom": 0, "magnetic_order": "none"}, "notes_on_the_results": {"notes": ["Aligned by the mean electrostatic potential, HSE06's valence-band top lies 0.17 eV below r²SCAN+rVV10's, and its conduction-band bottom 0.16 eV above r²SCAN+rVV10's, whose gap is 0.18 eV with the supercell's settings. These values leave out spin–orbit coupling, which narrows the ground state's gap by 0.16 eV. Unless it is said below, a deep level stays put while those edges move, so its depth changes by that edge's shift.", "The level (0/−1) is shallow: no deeper state of its hole was found by a search that began in PBEsol, and a hydrogen-like model with a calculated band mass of 0.16 free-electron masses binds it by under 0.01 eV.", "At a charge of −1, its 3 nearest Sb (at first 2.80 Å away) move about 0.05 Å inwards.", "With the Fermi level at the valence-band top, the formation energy is 0.99 eV at a charge of +1. By these runs that charge is never stable, and in a larger cell the defect may not keep it.", "With the Fermi level less than 0.43 eV below the conduction-band bottom its energy is below zero, so it would form until it had pushed the Fermi level back.", "The remaining notes are on the crystal's structure and ground state.", "In r²SCAN+rVV10, a gap as narrow as this crystal's is often half the real one, or less."]}, "run_times": {"this_property": ["Our DFT code, r²SCAN single point, 2 runs (6 atoms): 6 s (75 k-points) and 8 s (256 k-points) on 4 vCPUs (AMD EPYC).", "Our DFT code, r²SCAN single point with band energies, 4 runs (6 atoms): from 5 s (144 k-points, bands at 4 k-points) to 11 s (196 k-points, bands at 84 k-points) on 4 vCPUs (AMD EPYC), summing to 30 s.", "Our DFT code, HSE06 single point (6 atoms, 108 k-points): 20 s on 16 vCPUs (AMD EPYC).", "Our DFT code, r²SCAN DFPT Γ-point phonons, permittivity and Born charges with their ground state (6 atoms, 196 k-points, 726-point k-mesh for the density and further k-points of its own for the field's response): 65 s on 16 vCPUs (AMD EPYC).", "pydefect, finite-size charge corrections, 11 runs: 2 to 3 s each on 4 vCPUs (Intel Xeon), summing to 26 s.", "Its runs, timed or not, include those on the perfect crystal, and any on an element, but not those behind its hull of competing phases."]}}